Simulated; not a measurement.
{"formula": "Nb6RhGa", "space_group": "Pm-3", "property": "electric field gradients and quadrupole couplings", "method": {"name": "r²SCAN", "program": "dft", "known_error": "In our tests on 74 crystals, 83 quadrupole couplings of various elements lay typically 10% from the measured ones, and within 25% four times in five, though small ones can be far off."}, "notes": ["The gradients are for atoms at rest. Vzz is the tensor's principal value of largest size. A coupling is the size of eQVzz/h, for the isotope's tabulated quadrupole moment Q (Stone, IAEA, INDC(NDS)-0833, 2021)."], "caution": "Some of these results are doubtful; see the notes after them.", "structure": {"cell": {"a": 5.153}, "sites": [["Nb", "6f", 0.2458, 0, 0.5], ["Rh", "1a", 0, 0, 0], ["Ga", "1b", 0.5, 0.5, 0.5]], "relaxed_in": "r²SCAN", "starting_structure": "a calculated one from the Alexandria database"}, "values": {"sites": {"Nb": {"Vzz_1e21_V_per_m2": 8.48, "asymmetry": 0.84, "Vzz_axis": "along ⟨100⟩ (towards a neighbouring Nb)", "isotope": "93Nb", "quadrupole_coupling_size_MHz": 65.6, "highest_NQR_line_MHz": 10.3}, "Rh": {"Vzz_1e21_V_per_m2": 0.0}, "Ga": {"Vzz_1e21_V_per_m2": 0.0}}}, "ground_state": {"method": "r²SCAN", "program": "dft", "energy_above_hull_meV_per_atom": 17, "magnetic_order": "none"}, "notes_on_the_results": {"notes": ["By Löwdin's projections, Nb's d orbitals hold 4.32 electrons, and dxy + dx²−y² − (dxz + dyz)/2 − dz² is −0.30, with z along the axis of Vzz. These counts move charge from anions to cations, so they compare only between sites with like neighbours, and to about 0.03 electron. A positive imbalance makes Vzz more positive, but uneven p orbitals, which aren't counted, often outweigh it.", "Where the asymmetry is near 1, Vzz's sign and axis say little."]}, "run_times": {"this_property": ["r²SCAN single point with electric field gradients (8 atoms, 2,662 k-points): 9 s on 16 vCPUs (AMD EPYC).", "r²SCAN single point with electric field gradients (8 atoms, 1,372 k-points): 19 s on 4 vCPUs (AMD EPYC).", "r²SCAN single point (8 atoms, 686 k-points): 14 s on 4 vCPUs (AMD EPYC).", "Together these used 4.6 vCPU-minutes."]}}